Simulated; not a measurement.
{"formula": "CaSiO3", "space_group": "C2/m", "property": "spin–orbit splittings at the band edges", "method": {"name": "r²SCAN with spin–orbit coupling", "program": "dft", "known_error": "In our tests on 11 semiconductors with no atom heavier than tellurium, r²SCAN's split-off energies were typically 5% under the measured ones (in Carrier and Wei, arXiv:cond-mat/0403409), while its gaps are usually too narrow, and its spin splittings have had only one test against measurement (Sakano et al., arXiv:1205.3005)."}, "notes": ["The bands, and so the gap, were made self-consistent with spin–orbit coupling, with no atom moved.", "The crystal has an inversion, which with time reversal keeps every level twofold, so no band's spins are split.", "Coordinates of k are in the reciprocal axes of the conventional cell.", "The remaining notes are on the crystal's structure and ground state.", "The gap in r²SCAN is typically 20 to 30% too narrow, by our tests."], "caution": "The crystal's structure or ground state is in some doubt; see the notes after the results.", "structure": {"cell": {"a": 10.555, "b": 8.071, "c": 8.883, "beta": 106.05}, "sites": [["Ca", "4g", 0, 0.2379, 0], ["Ca", "4i", 0.1684, 0, 0.3292], ["Ca", "4i", 0.4639, 0, 0.6546], ["Si", "4i", 0.2645, 0, 0.9749], ["Si", "8j", 0.1289, 0.181, 0.6888], ["O", "4i", 0.1447, 0, 0.0526], ["O", "4i", 0.1379, 0, 0.5984], ["O", "4i", 0.4105, 0, 0.0892], ["O", "8j", 0.0062, 0.1985, 0.2626], ["O", "8j", 0.1466, 0.3355, 0.5854], ["O", "8j", 0.2456, 0.3398, 0.1488]], "relaxed_in": "r²SCAN", "starting_structure": "a calculated one from the Open Quantum Materials Database"}, "values": {"r²SCAN_gap_without_the_coupling_eV": 5.63, "r²SCAN_gap_with_the_coupling_eV": 5.63, "valence_top_at": "zone-boundary point k = (1, 0, 0)", "conduction_bottom_at": "Γ", "valence_spin_splitting_meV": 0, "valence_spin_splitting_coefficient_α_eV_Å": 0, "conduction_spin_splitting_meV": 0, "conduction_spin_splitting_coefficient_α_eV_Å": 0}, "ground_state": {"method": "r²SCAN", "program": "dft", "energy_above_hull_meV_per_atom": 32, "magnetic_order": "none"}, "notes_on_the_results": {"notes": ["Without the coupling, neither edge is a threefold level that lies clear of the other bands, so no split-off energy is given.", "The remaining notes are on the crystal's structure and ground state.", "The crystal lies 32 meV per atom above another structure of this formula, a measured one (COD 9005777) in space group P-1."]}, "run_times": {"this_property": ["r²SCAN+SOC single point with band energies (30 atoms, 30 k-points, with a search for the band edges over many further k-points): 29 s on 16 vCPUs (AMD EPYC)."]}}